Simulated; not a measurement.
{"step": "TiI4* + H* → TiI3* + HI*", "face": "TiN(100)", "about": "Part of a network of reactions for the thermal atomic layer deposition of TiN on itself. The slab was cut from the crystal at rev-vdW-DF2's lattice (a = 4.230 Å), and is 6.4 Å thick, with its lowest 50% of atoms held and N and Ti outermost. In rev-vdW-DF2 it had the lowest surface energy of 6 endings with the film's own formula, of 6 low-index faces that aren't polar, each in its smallest cell. In rev-vdW-DF2's tests of this slab with Cl, CO and an adatom, a finer k-mesh than the energies' moved an energy of adsorption by up to 0.03 eV (1.4%), a wider cell (where the site was the same) by 0.010 eV (0.5%), and more held layers by 0.12 eV (6.2%), where the percentages are of those energies' mean size. Its low work function can bring the program's warning of density in the vacuum, but 7.5 Å more vacuum moved the energies of NH₃, NH₂ and Br by under 0.001 eV (0.1% of their binding). Vibrations are taken on a rigid slab, so by the reduced mass the stretch of a bond to one of its N, other than H's, can be a quarter or more too low.", "method": "Plane-wave PAW DFT in our DFT code. rev-vdW-DF2 made the structures and vibrations, from starts that learned potentials proposed, and r²SCAN+rVV10, optB88-vdW and RPBE are single points on those structures. optB88-vdW is close kin to rev-vdW-DF2, so their agreement shows little, and RPBE has no dispersion, so it binds large fragments too weakly. A star marks what is adsorbed. Each fragment is alone in its cell on a clean face, where a film that grows is crowded and rough. Energies are electronic, with no zero-point energy unless they say so. The slab is Ti48N48, with its lowest 48 atoms held, in a cell of 1.07 nm² by 25 Å, with a dipole correction. Its k-mesh is 2×2 shifted for structures and 3×3 for energies, which are extrapolated from a Gaussian smearing of 0.2 eV. Each energy had a search for lower electronic states. rev-vdW-DF2's also tested for a magnet, and the other methods have spin only where it found one. Wavenumbers are with the slab held still, so by the reduced mass the stretch of a bond to one of its atoms is too low, by up to about half where that atom is much the lighter. Reactants and products are each at their lowest found, and apart, from runs that aren't among those timed here. For a metal complex that any cycle doses, a whole silane, H2, O2, O3 and N2O, that is only among the forms in which it lands from the gas. Atoms count as bonded within 1.22 times the sum of their covalent radii plus 0.1 Å, and hollows of different stacking aren't told apart.", "search": "The learned potential PET-MAD began 36 scans and 80 guesses with the bonds half made, and refined the lowest. Another learned potential climbed from 32 copies of the lowest tops. DFT tried 2 of the lowest paths, and a lower one may exist. Moves between sites and conformers are taken to be faster than the step. One calculator jumped between all these structures, which is the likely cause of any warning on its trajectory's energy.", "known_errors": ["Against 15 barriers of small molecules on Ru, Rh, Ir and NiAl, derived from measurements (three are those of functionals that match molecular beams, one of them RPBE), the mean absolute error was 0.41 eV (46% of the mean size) in rev-vdW-DF2, 0.50 (55%) in r²SCAN+rVV10, 0.35 (39%) in optB88-vdW and 0.16 (18%) in RPBE. On average rev-vdW-DF2 put the 7 from the gas 0.56 eV (77%) too low, the 5 splittings on the surface 0.29 eV (31%) too low and the 3 recombinations 0.28 eV (22%) too high. In rev-vdW-DF2, 29 differences between them of over 0.2 eV (0.87 on average) were 58% off, and 86% had the right sign. So rev-vdW-DF2 missed our pass mark (0.2 eV and 25%, with differences under 50% off and 85% right in sign). RPBE met it. Trends between faces are barely tested. No measured case had a halogen, a precursor or a large ligand, or was on Mo or a silicide.", "In all 26 whole reactions that were checked against tabulated enthalpies (of metal halides, carbonyls and RuO₄), all four methods put the way from the gaseous precursor to the film too far uphill, by a mean 1.6 to 1.9 eV a molecule (47% to 57% of the mean size). Their spread doesn't show this error, and how it's shared among the steps is unknown.", "A random 162 steps were searched again on PET-MAD alone, about three times as hard and from another seed. In rev-vdW-DF2 its top was over 0.1 eV lower (about 14% of a typical barrier) in 24, and that much higher in 11. Only 10 of the lower ones were converged saddles that lead to the products, and those were at most 0.5 eV lower.", "As a test of the program alone, VASP made r²SCAN+rVV10 single points on the same structures for 1099 steps of smaller fragments without spin. Its barriers differed from our DFT code's by a mean 0.004 eV (0.6% of their mean size), and by at most 0.03."], "outcome": "The top is a saddle that was converged on DFT's forces, with a negative curvature along its mode. DFT relaxations from its two sides gave the structures before and after it. Those could stop at 0.05 eV/Å, so either may be a shelf and no true minimum. It's the highest point of a path of several stages, not all of which DFT followed. The reactants are still whole on both sides of this saddle, so it only changes how they're bound. A further search went on from there towards the products, and its top lies 0.41 eV lower in rev-vdW-DF2, though that is no converged saddle.", "top_above_the_reactants_eV": {"rev-vdW-DF2": 0.31, "r²SCAN+rVV10": 0.43, "optB88-vdW": 0.42, "RPBE": 0.54, "range": "0.23 eV, 54% of their mean size (0.12 eV without RPBE)"}, "reaction_energy_eV": {"rev-vdW-DF2": -0.15, "r²SCAN+rVV10": 0.19, "optB88-vdW": 0.01, "RPBE": 0.39, "range": "0.54 eV, 292% of their mean size (0.34 eV without RPBE)", "signs": "differ"}, "rates": {"about": "By transition-state theory, at kT/h over the highest in free energy of the top and the two sides, with no tunnelling, diffusion or count of equivalent paths. Where two fragments meet, a constant is per site, and is to be multiplied by both coverages. The adsorbate's atoms vibrate harmonically on a rigid slab, with imaginary modes and those under 50 cm⁻¹ raised to that, which understates the entropy of what is loosely bound.", "°C": [200, 300, 400], "forward": {"rev-vdW-DF2_zero_point_change_to_the_top_eV": 0.11, "rev-vdW-DF2_prefactor_over_the_top_at_300_°C_per_s": "8.0e+11", "log10_rate_constant_per_s": {"rev-vdW-DF2": [7.5, 8.3, 8.8], "r²SCAN+rVV10": [6.2, 7.2, 7.9], "optB88-vdW": [6.3, 7.3, 7.9], "RPBE": [5.0, 6.2, 7.0], "range": [2.5, 2.1, 1.8], "range_without_RPBE": [1.3, 1.1, 0.9]}}, "backward": {"rev-vdW-DF2_zero_point_change_to_the_top_eV": 0.1, "rev-vdW-DF2_prefactor_over_the_top_at_300_°C_per_s": "4.4e+11", "log10_rate_constant_per_s": {"rev-vdW-DF2": [5.8, 6.8, 7.4], "r²SCAN+rVV10": [8.1, 8.7, 9.1], "optB88-vdW": [6.3, 7.2, 7.8], "RPBE": [9.0, 9.4, 9.7], "range": [3.2, 2.6, 2.3], "range_without_RPBE": [2.3, 1.9, 1.7]}}}, "in_rev-vdW-DF2": {"apart": {"TiI4*": "I to 1 Ti (×3)", "H*": "H to 1 Ti", "TiI3*": "Ti to 1 N and 4 Ti; I to 1 Ti (×3)", "HI*": "I to 1 Ti"}, "along_the_path": {"before": {"eV_against_the_top_on_the_structures_mesh": -0.04, "parting_Ti1–I2_Å": 2.68, "forming_I2–H6_Å": 2.92, "bonded": "I to 1 Ti (×3); H to 1 N"}, "top": {"eV_against_the_top_on_the_structures_mesh": 0.0, "parting_Ti1–I2_Å": 2.69, "forming_I2–H6_Å": 2.85, "bonded": "I to 1 Ti (×3); H to 1 N"}, "after": {"eV_against_the_top_on_the_structures_mesh": -1.9, "parting_Ti1–I2_Å": 2.79, "forming_I2–H6_Å": 2.81, "bonded": "Ti to 1 N and 4 Ti; I to 1 Ti (×4); H to 1 N"}}, "at_the_top": {"bonds_to_the_slab_Å": {"I2–Ti(s)": [3.01], "I3–Ti(s)": [2.97], "I4–Ti(s)": [2.98], "H6–N(s)": [1.04]}, "own_bonds_Å": {"Ti1–I2": 2.69, "Ti1–I3": 2.73, "Ti1–I4": 2.71, "Ti1–I5": 2.59}, "bader_charge_e": -0.44, "bader_charges_e": {"Ti1": 1.38, "I2": -0.55, "I3": -0.58, "I4": -0.57, "I5": -0.47, "H6": 0.35}, "work_function_eV": {"clean": 3.17, "with_it": 4.71}, "d_band_centre_of_the_bonded_atoms_when_clean_eV": 0.79, "moment_of_the_cell_μB": 1.28, "largest_move_of_a_slab_atom_Å": 0.14, "wavenumbers_cm-1": "23i 17 24 29 32 45 55 58 79 86 90 117 214 249 260 541 589 3071", "structure_Å": "Ti1 0.00 0.00 3.30; I2 -0.55 2.60 2.88; I3 2.69 -0.03 2.85; I4 -2.42 -1.13 2.84; I5 0.09 -0.36 5.86; H6 1.71 2.33 1.16; Ti(s) -0.45 1.94 -0.06; Ti(s) 2.18 0.18 -0.07; Ti(s) -2.01 -0.57 -0.07; N(s) 1.76 2.38 0.12"}}, "notes": ["TiI4* is taken as it lands from the gas, with no full bond from its Ti to the slab. A form with one may be much lower, and may be the one in which it lands on another face."], "run_times": ["a search for a fragment's poses with the learned potential PET-MAD (101 atoms): 325 s on 16 vCPUs (AMD EPYC).", "a search for a step's saddles with the learned potential PET-MAD, 2 runs (102 atoms): 1,478 to 4,779 s each on 16 vCPUs (AMD EPYC, Intel Xeon).", "rev-vdW-DF2 search for a saddle and its ends in our DFT code, with the learned potential PET-MAD choosing the steps, 2 runs (102 atoms): 1,791 to 9,047 s each on 16 vCPUs (AMD EPYC, Intel Xeon).", "rev-vdW-DF2 relaxation of a slab in our DFT code (96 atoms): 72 s on 16 vCPUs (Intel Xeon).", "rev-vdW-DF2 single point on a slab in our DFT code, with a search for lower electronic states, 2 runs (96 atoms): 53 to 339 s each on 16 vCPUs (AMD EPYC, Intel Xeon).", "r²SCAN+rVV10 single point on a slab in our DFT code, with a search for lower electronic states (96 atoms): 141 s on 16 vCPUs (AMD EPYC).", "optB88-vdW single point on a slab in our DFT code, with a search for lower electronic states (96 atoms): 53 s on 16 vCPUs (AMD EPYC).", "RPBE single point on a slab in our DFT code, with a search for lower electronic states (96 atoms): 125 s on 16 vCPUs (Intel Xeon).", "searches for saddles and their ends with a learned potential, and not DFT (102 atoms): 19 s on one shared H100.", "rev-vdW-DF2 single point on a slab in our DFT code, with a search for lower electronic states (102 atoms): 278 s on 32 vCPUs (AMD EPYC).", "r²SCAN+rVV10 single point on a slab in our DFT code, with a search for lower electronic states (102 atoms): 352 s on 32 vCPUs (AMD EPYC).", "optB88-vdW single point on a slab in our DFT code, with a search for lower electronic states (102 atoms): 255 s on 32 vCPUs (AMD EPYC).", "RPBE single point on a slab in our DFT code, with a search for lower electronic states (102 atoms): 360 s on 32 vCPUs (AMD EPYC).", "rev-vdW-DF2 force constants of an adsorbate by finite differences in our DFT code (102 atoms): 1,319 s on 16 vCPUs (Intel Xeon)."]}